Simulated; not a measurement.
{"formula": "Ti8CrSb2", "space_group": "Immm", "property": "relaxed structure and formation energy", "method": {"name": "r²SCAN", "program": "dft", "known_error": "On magnetic metals in our tests, it missed measured formation enthalpies by 0.08 eV per atom and volumes by 2% on average. Its competing phases and elements may have used any of our builds. Put on one zero, their energies agreed within 0.13 meV per atom in nine of ten, but about one magnetic run in fifty ended in another state."}, "notes": ["A learned potential took the relaxation's first steps, and DFT finished it. No distortion of lower symmetry was looked for, except any that an order of spins or orbitals brings, so the crystal may be unstable against one.", "The values with spin–orbit coupling rest on a further run, with no atom moved and the spins started along c. All the others leave it out.", "The hull is built from a list of measured and predicted phases of these elements, in the same method. Most of those were relaxed by a learned potential and then loosely by DFT, which in a few left the potential's cell as it was.", "In our tests the cohesive energies of 22 transition metals missed by 0.4 eV per atom on average, and a compound carries its elements' errors in proportion.", "The states at the Fermi level are averaged over about 0.1 eV.", "A label such as Ti1 counts that element's sites, in the structure's order.", "Our list of phases has no other structure of this formula, so none was compared.", "r²SCAN puts the magnetic metals Cr, Fe and Co too low in energy beside many of their compounds, so one that has been made can seem unstable, most of all where that element is among its competing phases. In our tests, the formation energies of CoSb, Co₂P, Zr₂Co, HfCo₂, FeGe, FeSi and Cr₃Si lay about 0.1 to 0.2 eV per atom above measured ones, but those of Pt's alloys with Cr or Fe (CrPt₃, FePt, FePt₃ and Fe₃Pt) lay about as far below.", "r²SCAN can give a metal moments that are too large, or that the real one lacks, and can choose the wrong order."], "values": {"formation_energy_eV_per_atom": -0.237, "energy_above_hull_meV_per_atom": 85, "cohesive_energy_eV_per_atom": 4.42, "band_gap_eV": 0.0, "states_at_fermi_level_per_eV_per_atom": 0.66, "unenhanced_sommerfeld_coefficient_mJ_per_K2_per_mol_of_atoms": 1.55, "density_g_per_cm3": 5.9, "volume_Å3_per_atom": 17.37, "magnetic_order": "antiferromagnetic", "kind_of_order_is_decided_in_this_method": true, "net_moment_μB_per_formula_unit": 0.0, "formation_energy_with_spin_orbit_eV_per_atom": -0.236, "band_gap_with_spin_orbit_eV": 0.0, "states_at_fermi_level_with_spin_orbit_per_eV_per_atom": 0.66, "dimensions_of_bonding": 3, "is_polar": false, "nearest_neighbours_Å": {"Ti–Cr": 2.34, "Ti–Ti": 2.73, "Ti–Sb": 2.88}, "neighbours": {"Ti1": "8 Ti at 2.73 to 3.12 Å, 2 Cr at 2.82 Å and 2 Sb at 2.90 Å", "Ti2": "8 Ti (2 at 2.73, 4 at 2.90 and 2 at 3.04 Å), 4 Sb (2 at 3.01 and 2 at 3.09 Å) and 2 Cr at 3.25 Å", "Ti3": "1 Cr at 2.34 Å, 3 Sb (2 at 2.88 and 1 at 2.92 Å) and 8 Ti at 2.90 to 3.40 Å [distorted anticuboctahedron]", "Cr": "12 Ti (4 at 2.34, 4 at 2.82 and 4 at 3.25 Å)", "Sb": "12 Ti at 2.88 to 3.09 Å [anticuboctahedron]"}, "lowest_mixture_of_other_formulas": [{"formula": "Ti3Sb", "space_group": "Pm-3n", "share_of_atoms": 0.727, "formation_energy_eV_per_atom": -0.444, "structure_is_from": "the Materials Project"}, {"formula": "Ti", "share_of_atoms": 0.182}, {"formula": "Cr", "share_of_atoms": 0.091}], "energy_above_that_mixture_meV_per_atom": 85}, "structure": {"cell": {"a": 4.695, "b": 6.166, "c": 13.2}, "sites": [["Ti", "4g", 0, 0.2526, 0], ["Ti", "4i", 0, 0, 0.1701], ["Ti", "8l", 0, 0.239, 0.3712], ["Cr", "2b", 0, 0.5, 0.5], ["Sb", "4j", 0.5, 0, 0.3131]], "relaxed_in": "r²SCAN", "before_relaxation": {"source": "a calculated one from the Alexandria database", "space_group": "Immm", "cell": {"a": 4.671, "b": 6.168, "c": 13.303}, "sites": [["Ti", "4g", 0, 0.2502, 0], ["Ti", "4i", 0, 0, 0.1711], ["Ti", "8l", 0, 0.242, 0.3676], ["Cr", "2b", 0, 0.5, 0.5], ["Sb", "4j", 0.5, 0, 0.3143]]}}, "notes_on_the_results": {"notes": ["The formation energy is relative to ω-Ti (lower in r²SCAN than its usual form), antiferromagnetic bcc Cr and rhombohedral Sb."]}, "run_times": {"relaxation_and_ground_state": ["The learned potential PET-OMat, first guess at the structure, which DFT may not use (11 atoms): 9 s on 4 vCPUs (AMD EPYC).", "r²SCAN single point, 4 runs (11 atoms): from 14 s (240 k-points, light settings) to 30 s (240 k-points, spin-polarised, light settings) on 4 vCPUs (AMD EPYC), summing to 85 s.", "r²SCAN single point, 15 runs (spin-polarised): from 12 s (11 atoms, 288 k-points, light settings) to 74 s (22 atoms, 128 k-points, light settings) on 16 vCPUs (AMD EPYC), summing to 8.2 min.", "r²SCAN relaxation, 5 runs (spin-polarised): from 25 s (11 atoms, 200 k-points, 8 steps) to 53 s (22 atoms, 96 k-points, 5 steps) on 16 vCPUs (AMD EPYC), summing to 3.0 min.", "r²SCAN single point, 4 runs (spin-polarised, light settings): from 30 s (11 atoms, 240 k-points) to 2.8 min (22 atoms, 144 k-points) on 16 vCPUs (AMD EPYC), summing to 6.1 min.", "r²SCAN single point with band energies (22 atoms, 240 k-points, bands at 133 k-points, spin-polarised): 72 s on 16 vCPUs (AMD EPYC).", "r²SCAN single point with density of states (22 atoms, 64 k-points, 512-point k-mesh for the density of states, spin-polarised): 34 s on 16 vCPUs (AMD EPYC).", "r²SCAN+SOC single point with density of states (22 atoms, 64 k-points, 512-point k-mesh for the density of states): 3.5 min on 16 vCPUs (AMD EPYC).", "Together these used 6.1 vCPU-hours."]}}